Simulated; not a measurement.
{"formula": "LuYO2(O2)", "space_group": "Cm", "property": "piezoelectric response", "method": {"name": "r²SCAN, from the Berry phases and stresses of strained cells, the Born charges and the vibrations at Γ, at 0 K", "program": "dft", "known_error": "In our tests of r²SCAN on three crystals like wurtzite, d₃₃ was 2 to 20% from the measured one, and a soft crystal's coefficients, or those whose electrons' and atoms' parts largely cancel, can be much further off."}, "notes": ["The coefficients are the independent ones of one domain, in Voigt's notation, with x along a and y in the plane of a and b. e is for a held strain, and d for a free crystal.", "The remaining notes are on the crystal's structure and ground state.", "The gap in r²SCAN is typically 20 to 30% too narrow, by our tests."], "structure": {"cell": {"a": 6.77, "b": 3.65, "c": 6.103, "beta": 96.04}, "sites": [["Lu", "2a", 0, 0, 0], ["Y", "2a", 0.3635, 0, 0.457], ["O", "2a", 0.0346, 0, 0.3693], ["O", "2a", 0.327, 0, 0.0773], ["O", "2a", 0.5872, 0, 0.7842], ["O", "2a", 0.7745, 0, 0.6817]], "relaxed_in": "r²SCAN", "starting_structure": "a calculated one from the Alexandria database"}, "values": {"largest_longitudinal_e_C_per_m2": 0.23, "largest_longitudinal_d_pC_per_N": 3.1, "largest_shear_d_pC_per_N": 4.3, "size_of_hydrostatic_d_pC_per_N": 0.3, "largest_longitudinal_g_mV_m_per_N": 30.9, "largest_thickness_coupling_k2_percent": 0.3, "largest_shear_thickness_coupling_k2_percent": 0.6, "largest_clamped_film_e31f_C_per_m2": 0.28, "largest_harvesting_figure_GPa": 0.8, "e_C_per_m2": {"e11": -0.17, "e12": 0.1, "e13": -0.02, "e15": -0.07, "e24": 0.04, "e26": 0.06, "e31": -0.18, "e32": 0.04, "e33": 0.02, "e35": 0.0}, "d_pC_per_N": {"d11": -2.2, "d12": 1.9, "d13": 0.1, "d15": -2.1, "d24": 0.4, "d26": 0.8, "d31": -1.7, "d32": 1.1, "d33": 0.4, "d35": -1.0}, "elastic_constants_GPa": {"C11": 254, "C12": 151, "C13": 112, "C22": 241, "C23": 123, "C33": 230, "C44": 88.4, "C55": 99.1, "C66": 74.9, "C15": -48.3, "C25": 16.9, "C35": 8.5, "C46": 9.0}}, "ground_state": {"method": "r²SCAN", "program": "dft", "energy_above_hull_meV_per_atom": 17, "magnetic_order": "none"}, "notes_on_the_results": {"notes": ["The longitudinal e is largest in size along (x, y, z) = (0.93, 0.00, 0.37), at −0.23 C/m². Of that, +0.01 comes from the electrons with the atoms held, and −0.24 from the atoms' shifts, to which the vibration at 253 cm⁻¹ (86% O, by kinetic energy) gives −0.26.", "A plate's most nearly longitudinal thickness vibration has a coupling k² of up to 0.3%, with the plate's normal along (x, y, z) = (0.93, 0.00, 0.37). Along it, the static permittivity with the cell held is 11.1, and the stiffness against stretching is 211 GPa. A shear thickness vibration's k² is up to 0.6%, with the normal along (x, y, z) = (0.73, 0.57, 0.38). Its motion is along (x, y, z) = (−0.60, 0.76, −0.25), with an e of 0.15 C/m² in size and a stiffness at zero field of 38.1 GPa. The static permittivity along that normal is 10.8.", "In a film that its substrate holds in the plane, the transverse coefficient e₃₁,f, which is the charge on its faces for a stretch in the plane, is up to 0.28 C/m² in size, with the film's normal along (x, y, z) = (0.87, 0.00, 0.50). With that normal, e₃₁,f is +0.28 C/m² for a stretch along (x, y, z) = (0.00, 1.00, 0.00), against +0.15 for one across that. Of the +0.28, 0.00 comes from the electrons with the atoms held, and +0.28 from the atoms' shifts, to which the vibration at 253 cm⁻¹ (86% O, by kinetic energy) gives +0.25. The harvesting figure e₃₁,f²/ε is up to 0.8 GPa, with the normal along (x, y, z) = (0.85, 0.00, 0.52), where the film's relative permittivity is 11.0.", "In size, the largest longitudinal d is 3.1 pC/N, along (x, y, z) = (0.92, 0.00, 0.40). The largest voltage coefficient g of a plate with electrodes on its faces, which is d over the free crystal's permittivity, both along its normal, is 30.9 mV m/N, along (x, y, z) = (0.91, 0.00, 0.41). The largest shear coefficient of any cut is 4.3 pC/N in size, with the field along (x, y, z) = (0.71, 0.54, 0.45), and the shear in a plane that contains the field. The hydrostatic coefficient, which is the polarisation that an equal pressure on all sides gives, is 0.3 pC/N in size."]}, "run_times": {"this_property": ["r²SCAN DFPT Γ-point phonons, permittivity and Born charges with their ground state (6 atoms, 128 k-points, further k-points of its own for the field's response): 22 s on 4 vCPUs (Intel Xeon 6975P-C).", "r²SCAN single point with Berry-phase polarisation, 9 runs (6 atoms, 196 k-points): 12 to 72 s each on 4 vCPUs, summing to 3.8 min.", "Together these used 17 vCPU-minutes."]}}